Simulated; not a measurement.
{"formula": "(H3O)4(SO4)2·9H2O", "space_group": "Cm", "property": "orbital make-up of the electronic states", "method": {"name": "r²SCAN+rVV10, with Löwdin's projections of the states", "program": "our DFT code", "known_error": "In our tests on 61 crystals, our DFT code and VASP agreed within 0.05 eV on a centre and 1 point on a share nine times in ten, but another choice of orbitals often changes a share by 10 to 60% of itself, and typically moves a centre by 0.1 eV, or by 0.3 for an early metal's d and 0.7 for a metal's p."}, "notes": ["Our DFT code projects the states on free atoms' orbitals, made orthogonal by Löwdin's method, and our own script averages over energy, so counts and shares are approximate.", "A shell's centre is the mean energy of the middle 80% of its filled states, over all its element's atoms, and its marks are the means around their 10% and 90% points. Its count includes its share of the bonds, so a formally empty shell has one too.", "What a shell has below the lowest energy that is counted, as in the 2s bands of N, O and F, is left out, so its count can be short.", "Energies are from the valence-band top, and states are counted down to −12 eV. A shell may have gaps between its marks, so its centre is a mean and needn't be a level. Weight in a distant band can pull a mark far out, and the centre too.", "The shares of the highest filled and the lowest empty state are means over any states that are degenerate with them. Those within 0.3 eV can differ, since a flatter band nearby can outweigh that state.", "The remaining notes are on the crystal's structure and ground state.", "In a crystal of molecules, the gap in r²SCAN+rVV10 was typically 35 to 45% narrower than by G₀W₀ in our tests."], "caution": "Some of these results are doubtful; see the notes after them.", "values": {"filled_shells": {"H 1s": {"electrons_per_atom": 0.4, "centre_eV": -7.06, "lower_mark_eV": -8.0, "upper_mark_eV": -4.1}, "S 3p": {"electrons_per_atom": 1.2, "centre_eV": -5.6, "lower_mark_eV": -7.2, "upper_mark_eV": -3.7}, "O 2p": {"electrons_per_atom": 5.0, "centre_eV": -3.38, "lower_mark_eV": -7.5, "upper_mark_eV": -0.5}}, "shares_within_0.3_eV_of_the_valence_band_top_percent": {"O 2p": 99, "the rest": 1}, "shares_within_0.3_eV_of_the_conduction_band_bottom_percent": {"H 1s": 57, "O 2p": 3, "the rest": 39}, "shares_of_the_highest_filled_state_percent": {"O 2p": 99, "the rest": 1}, "shares_of_the_lowest_empty_state_percent": {"H 1s": 58, "O 2p": 2, "the rest": 40}}, "structure": {"cell": {"a": 6.131, "b": 26.41, "c": 5.792, "beta": 111.07}, "sites": [["H", "2a", 0, 0, 0], ["H", "2a", 0.2346, 0, 0.7308], ["H", "4b", 0.0007, 0.2319, 0.2447], ["H", "4b", 0.0321, 0.0963, 0.2642], ["H", "4b", 0.0257, 0.2029, 0.526], ["H", "4b", 0.0733, 0.3951, 0.828], ["H", "4b", 0.0732, 0.4226, 0.5826], ["H", "4b", 0.0986, 0.0335, 0.475], ["H", "4b", 0.2273, 0.3277, 0.5771], ["H", "4b", 0.2473, 0.4672, 0.8917], ["H", "4b", 0.2372, 0.1955, 0.4132], ["H", "4b", 0.3202, 0.4194, 0.3417], ["H", "4b", 0.3557, 0.0299, 0.104], ["H", "4b", 0.3677, 0.2745, 0.8912], ["H", "4b", 0.4209, 0.2186, -0.0081], ["H", "4b", 0.4623, 0.347, 0.7852], ["S", "4b", 0.393, 0.1287, 0.1652], ["O", "2a", 0.1924, 0, 0.546], ["O", "2a", 0.2664, 0, 0.0164], ["O", "2a", 0.8309, 0, 0.9845], ["O", "4b", 0.0148, 0.4207, 0.2551], ["O", "4b", 0.1411, 0.4228, 0.7628], ["O", "4b", 0.116, 0.2194, 0.429], ["O", "4b", 0.1398, 0.1191, 0.051], ["O", "4b", 0.3599, 0.2512, 0.0219], ["O", "4b", 0.3869, 0.3178, 0.6826], ["O", "4b", 0.4416, 0.1623, 0.3841], ["O", "4b", 0.4846, 0.1517, -0.0135], ["O", "4b", 0.4913, 0.4182, 0.4]], "relaxed_in": "r²SCAN+rVV10", "starting_structure": "a calculated one from the Materials Project"}, "ground_state": {"method": "r²SCAN+rVV10", "program": "our DFT code", "energy_above_hull_meV_per_atom": 0, "magnetic_order": "none"}, "notes_on_the_results": {"notes": ["The rest of the states lies in shells that aren't named, such as most elements' outer s, or in no orbital, as between the atoms. At the lowest empty state it is so large that the named shells are a poor description.", "The remaining notes are on the crystal's structure and ground state.", "Learned potentials relaxed some other structures of this formula and put them higher, and DFT didn't calculate them, so one may still be lower."]}, "run_times": {"this_property": ["Our DFT code, r²SCAN+rVV10 single point with density of states (53 atoms, 5×5×5 k-mesh, 10×10×10 k-mesh for the density of states): 8.0 min on 16 vCPUs (Intel Xeon)."]}}